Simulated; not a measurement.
{"formula": "Mn2Fe2Co2GaAl", "space_group": "P-4m2", "property": "orbital make-up of the electronic states", "method": {"name": "r²SCAN, with Löwdin's projections of the states", "program": "our DFT code", "known_error": "In our tests on 61 crystals, our DFT code and VASP agreed within 0.05 eV on a centre and 1 point on a share nine times in ten, but another choice of orbitals often changes a share by 10 to 60% of itself, and typically moves a centre by 0.1 eV, or by 0.3 for an early metal's d and 0.7 for a metal's p."}, "notes": ["Our DFT code projects the states on free atoms' orbitals, made orthogonal by Löwdin's method, and our own script averages over energy, so counts and shares are approximate.", "A shell's centre is the mean energy of the middle 80% of its filled states, over all its element's atoms, and its marks are the means around their 10% and 90% points. Its count includes its share of the bonds, so a formally empty shell has one too.", "Energies are from the Fermi level, and states are counted down to −12 eV, or −17 for Ga 4s, Ga 4p and Al 3p. A shell may have gaps between its marks, so its centre is a mean and needn't be a level. Weight in a distant band can pull a mark far out, and the centre too.", "Densities of states are of both spins, and are converged to about 5%, except beside narrow peaks and in dips. Those at the Fermi level are averaged over about 0.1 eV, so beside a steep edge they take in its tail.", "The rest of the states lies in shells that aren't named, such as most elements' outer s, or in no orbital, as between the atoms. Most metals' empty p shells aren't projected on, so their neighbours' counts and shares take in part of that weight.", "The remaining notes are on the crystal's structure and ground state.", "r²SCAN puts the magnetic metals Cr, Fe and Co too low in energy beside many of their compounds, so one that has been made can seem unstable, most of all where that element is among its competing phases.", "r²SCAN can give a metal moments that are too large, or that the real one lacks, and can choose the wrong order."], "caution": "The crystal's structure or ground state is in some doubt; see the notes after the results.", "structure": {"cell": {"a": 4.082, "c": 5.779}, "sites": [["Mn", "1a", 0, 0, 0], ["Mn", "1c", 0.5, 0.5, 0.5], ["Fe", "2g", 0, 0.5, 0.2511], ["Co", "2g", 0, 0.5, 0.7494], ["Ga", "1b", 0.5, 0.5, 0], ["Al", "1d", 0, 0, 0.5]], "relaxed_in": "r²SCAN", "starting_structure": "a calculated one from the Open Quantum Materials Database"}, "values": {"filled_shells": {"Mn 3d": {"electrons_per_atom": 5.7, "centre_eV": -2.94, "lower_mark_eV": -4.7, "upper_mark_eV": -1.2}, "Fe 3d": {"electrons_per_atom": 6.9, "centre_eV": -2.43, "lower_mark_eV": -4.2, "upper_mark_eV": -0.7}, "Co 3d": {"electrons_per_atom": 7.9, "centre_eV": -2.37, "lower_mark_eV": -4.3, "upper_mark_eV": -1.1}, "Ga 4s": {"electrons_per_atom": 1.3, "centre_eV": -7.75, "lower_mark_eV": -9.7, "upper_mark_eV": -3.1}, "Ga 4p": {"electrons_per_atom": 2.9, "centre_eV": -3.89, "lower_mark_eV": -6.6, "upper_mark_eV": -1.3}, "Al 3p": {"electrons_per_atom": 2.8, "centre_eV": -3.77, "lower_mark_eV": -6.4, "upper_mark_eV": -1.2}}, "states_at_the_fermi_level_per_eV_per_atom": 0.59, "mean_states_per_eV_per_atom_in_ranges_from_the_fermi_level": {"−1.5 to 0 eV": 0.93, "−0.3 to 0 eV": 0.49, "0 to 0.3 eV": 0.68, "0 to 1.5 eV": 0.7}, "shares_at_the_fermi_level_percent": {"Fe 3d": 55, "Mn 3d": 21, "Co 3d": 9, "Ga 4p": 4, "Al 3p": 3, "the rest": 7}, "states_at_the_fermi_level_per_eV_per_atom_of_its_element": {"Mn 3d": 0.5, "Fe 3d": 1.31, "Co 3d": 0.2, "Ga 4s": 0.021, "Ga 4p": 0.18, "Al 3p": 0.15}}, "ground_state": {"method": "r²SCAN", "program": "our DFT code", "energy_above_hull_meV_per_atom": 161, "magnetic_order": "ferrimagnetic", "kind_of_order_is_decided_in_this_method": false}, "notes_on_the_results": {"notes": ["Within 1.5 eV of the Fermi level the density of states, per eV and atom and averaged over about 0.1 eV, is highest (1.97) at the lower end of that range. Within 1.5 eV of the Fermi level it is lowest (0.25) at +1.35 eV.", "The remaining notes are on the crystal's structure and ground state.", "The magnetic order is undecided, since the lowest states are too close to rank with confidence."]}, "run_times": {"this_property": ["Our DFT code, r²SCAN single point with density of states (8 atoms, 486 k-points, 3,072-point k-mesh for the density of states, spin-polarised): 51 s on 16 vCPUs (AMD EPYC)."]}}